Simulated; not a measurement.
{"formula": "LiTiVO5", "space_group": "C2/c", "property": "Bader charges", "method": {"name": "r²SCAN, with Bader's analysis of the density", "program": "our DFT code", "known_error": "In our tests on over 100 crystals, our DFT code's and VASP's mean charges of an element differed by 0.01 e in the median, and by about 0.3 e at most, in perchlorates, where our DFT code's match a calculation with all the electrons."}, "notes": ["Sites are numbered by element in the order of the structure's list, and are given only where an element's atoms differ by 0.05 e or more.", "A Bader charge is not an oxidation state: in a salt it's usually smaller, and in an alloy it also counts how the atoms share the space.", "Our own script averages the atoms' charges, and gives any maximum of the density on a bond between two like atoms of a non-metal or metalloid to those atoms.", "The remaining notes are on the crystal's structure and ground state.", "In a chromate or an alkali metal's vanadate, the gap in r²SCAN can be too wide, as four were by 15 to 23% in our tests."], "structure": {"cell": {"a": 6.342, "b": 8.999, "c": 7.089, "beta": 113.35}, "sites": [["Li", "4e", 0, 0.286, 0.25], ["Ti", "4a", 0, 0, 0], ["V", "4e", 0, 0.6945, 0.25], ["O", "4e", 0, 0.0716, 0.25], ["O", "8f", 0.1371, 0.1946, 0.635], ["O", "8f", 0.1911, 0.4169, 0.9303]], "relaxed_in": "r²SCAN", "starting_structure": "a calculated one from the Alexandria database"}, "values": {"mean_charges_e": {"Li": 0.93, "Ti": 2.39, "V": 2.29, "O": -1.12}, "charges_of_unlike_sites_e": {"O1": -1.2, "O2": -1.13, "O3": -1.07}, "mean_basin_volumes_Å3": {"Li": 3.9, "Ti": 6.8, "V": 7.2, "O": 15.0}}, "ground_state": {"method": "r²SCAN", "program": "our DFT code", "energy_above_hull_meV_per_atom": 43, "magnetic_order": "none"}, "run_times": {"this_property": ["Our DFT code, r²SCAN single point with Bader charges (16 atoms, 245 k-points): 7 s on 16 vCPUs (Intel Xeon)."]}}